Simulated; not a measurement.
{"material": "amorphous Si₆₆Zr₁₉La₁₅ oxynitride with 16% N", "nominal_atomic_percent": {"La": 5.39, "N": 10.25, "O": 53.81, "Si": 23.72, "Zr": 6.83}, "how_its_cells_were_made": "The learned potential PET-MAD-S 1.6 cooled 6 melts of about 101 atoms (starting temperature 3800 to 4200 K) at 83 to 92 K/ps, with its pressure corrected to DFT's, to 45% of their starting temperature, and then to 300 K in a few ps. VASP, in r²SCAN+rVV10 without spin, then relaxed each glass's atoms and volume at 0 K. Springs kept the hot anions from pairing. So fast a quench leaves more disorder than a real glass has, and the composition may really crystallise or unmix.", "cell": "Number 3 of 6. One cell's values scatter about the glass's.", "atoms_in_the_cell": {"La": 6, "N": 10, "O": 54, "Si": 24, "Zr": 6}, "structure": {"method": "A learned potential's quench, last relaxed in r²SCAN+rVV10 by our DFT code.", "cubic_cell_side_angstrom": 10.946, "positions_angstrom": {"La": [[5.93, 2.72, 8.48], [7.86, 6.25, 7.32], [3.68, 5.2, 6.1], [10.06, 5.71, 10.53], [6.54, 9.59, 2.37], [7.67, 6.07, 3.18]], "N": [[0.35, 1.87, 1.36], [9.51, 0.76, 3.77], [0.96, 5.33, 1.06], [3.07, 6.23, 10.37], [4.69, 0.88, 9.58], [0.7, 7.52, 9.33], [2.94, 8.7, 2.19], [3.69, 4.96, 1.7], [2.62, 0.22, 0.54], [9.25, 3.46, 0.95]], "O": [[8.36, 10.87, 1.27], [0.12, 10.11, 0.88], [7.52, 4.16, 9.81], [2.68, 3.63, 10.5], [0.17, 3.41, 9.89], [3.57, 7.32, 8.3], [8.71, 6.62, 5.2], [9.65, 1.32, 10.21], [8.14, 1.86, 5.88], [1.98, 1.2, 5.87], [8.89, 7.98, 9.26], [2.73, 9.76, 4.72], [8.46, 3.75, 4.02], [6.69, 4.01, 1.54], [0.86, 5.98, 6.06], [7.05, 10.74, 4.73], [5.96, 0.44, 7.23], [3.11, 8.89, 10.2], [1.32, 10.91, 2.89], [7.07, 8.57, 0.05], [7.21, 1.89, 10.89], [7.99, 6.28, 0.69], [7.87, 10.59, 9.61], [10.69, 1.21, 7.27], [4.68, 1.93, 1.33], [7.18, 4.15, 6.46], [3.63, 3.06, 4.09], [2.02, 6.12, 3.51], [4.82, 10.2, 0.75], [1.95, 2.21, 8.3], [0.56, 3.47, 6.4], [0.45, 8.73, 3.71], [9.97, 5.19, 7.98], [4.62, 4.83, 8.37], [5.66, 7.21, 1.6], [0.73, 9.91, 6.27], [10.06, 7.83, 6.99], [5.28, 5.33, 3.74], [10.34, 6.18, 3.2], [6.03, 7.97, 3.99], [1.65, 4.79, 8.27], [8.59, 8.64, 2.87], [4.49, 2.91, 6.55], [6.41, 8.81, 8.48], [9.09, 10.38, 6.21], [0.51, 3.89, 3.43], [10.42, 9.91, 8.54], [3.75, 7.28, 4.96], [3.11, 10.28, 7.35], [5.74, 6.66, 6.39], [5.82, 6.52, 9.91], [5.25, 9.28, 6.08], [6.12, 2.7, 4.44], [4.63, 0.67, 4.97]], "Si": [[10.44, 10.58, 7.09], [5.23, 7.8, 5.38], [7.63, 3.48, 0.33], [2.36, 7.54, 9.53], [2.22, 10.53, 6.05], [1.92, 9.44, 3.36], [2.53, 5.03, 0.51], [7.51, 3.2, 5.22], [1.14, 0.4, 1.29], [3.25, 9.56, 0.77], [4.61, 2.29, 5.08], [4.36, 6.14, 9.25], [6.6, 7.0, 0.31], [4.22, 0.84, 0.25], [1.69, 3.47, 9.26], [0.78, 5.37, 2.76], [8.54, 0.49, 5.1], [8.29, 0.66, 10.79], [7.6, 9.02, 9.52], [10.42, 8.28, 8.51], [5.77, 10.77, 5.76], [10.39, 2.49, 0.1], [0.39, 4.91, 7.18], [1.08, 2.03, 6.92]], "Zr": [[4.74, 10.16, 8.47], [3.94, 6.66, 2.88], [10.01, 2.71, 2.93], [4.89, 3.61, 2.49], [10.59, 7.23, 5.01], [9.94, 10.02, 2.55]]}}, "density": {"method": "The volume that VASP's r²SCAN+rVV10 gave after the learned potential's quench.", "known_error": "It was 4% from the measured density (root mean square) in 45 oxide glasses and dense films.", "g_per_cm3": 3.87}, "thermal_conductivity": {"method": "Calculated by the harmonic theory of Allen and Feldman, in r²SCAN+rVV10 without spin, by our plane-wave PAW DFT code. That relaxed the cell's atoms again at its volume, to 0.003 eV/Å, and found its force constants by perturbation theory, at 500 eV and Γ. They were interpolated to 4×4×4 wavevectors, with the long-ranged forces of the Born charges. A mode's diffusivity sums its couplings to the others by the heat flux, and we gave that sum's delta function a Gaussian's standard deviation of 1.4 meV, which is four spacings of the lower half of the modes. The modes have Bose–Einstein statistics, and the structure is frozen at every temperature. Anharmonicity, the long free paths of sound waves, any electrons' heat and a film's interfaces are left out.", "known_error": "It usually reads low, and it failed its check on films. For about 55 bulk oxide glasses at room temperature, it gave a median 0.8 of the measured value, and 0.65 to 1.1 for eight in ten. About a quarter of those were measured as diffusivities, which we multiplied by our own heat capacities. For 19 oxide and nitride films the median was 0.8 too, but that range was 0.5 to 1.6, and it predicted the changes between one laboratory's films no better than assuming none. In–Zn and In–Ga–Zn oxides read 0.45 to 0.75, and no oxide of Hf or Zr could be checked. Other temperatures are nearly unchecked, and the cold values can be much lower still, as Si₃N₄'s was at 100 K.", "at_300_k_w_per_m_k": 0.733, "along_x_y_and_z_at_300_k_w_per_m_k": [0.717, 0.791, 0.691], "by_temperature_w_per_m_k": {"100 K": 0.358, "150 K": 0.5, "200 K": 0.602, "250 K": 0.677, "300 K": 0.733, "400 K": 0.811, "500 K": 0.86, "600 K": 0.891}}, "dielectric_response": {"method": "Perturbation theory in r²SCAN+rVV10 by our DFT code, on a shifted 2×2×2 mesh, with the ions' part from the harmonic modes at Γ. One soft mode can dominate that part in a cell.", "known_error": "These weren't themselves checked against measurements. In 356 oxide cells both constants were a median 2% above those of a method in VASP, whose static constant erred by about 25% against measured oxides. That one was 1.6 to 1.8 times too high for five of nine films with much La or Zr, and only 0.4 to 0.6 of the four highest measured constants, those of Nb₂O₅, SrTa₂O₆, LaLuO₃ and a bismuth borate.", "electronic_dielectric_constant": 3.31, "static_dielectric_constant": 11.1, "mean_born_charges_e": {"La": 4.1, "N": -2.41, "O": -1.97, "Si": 3.29, "Zr": 4.53}}, "run_times": ["r²SCAN+rVV10 relaxation, perturbation theory with a field and Allen–Feldman sums in our DFT code (100 atoms): 572 s on 16 vCPUs (AMD EPYC)."]}